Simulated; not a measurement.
{"material": "TiN(001) on Si-ended Mo₅Si₃(110) (W₅Si₃ structure)", "family": "metal films on silicides and a germanide", "design": {"metal": "TiN(001)", "substrate": "Mo5Si3(110):Si"}, "interface": "TiN(001) on Si-ended Mo₅Si₃(110) (W₅Si₃ structure)", "metal_structure": "rock salt", "model": "A clean film on a clean face, at 0 K. It is strained to a common cell with at least six of its atoms to a layer, and never to a smaller one or a multiple of that, even where the two lattices match, so it usually meets the face at many different sites. The work of adhesion is the work to part them, or twice the metal's surface energy if that is less. The contact angle follows from it by the Young–Dupré equation.", "method": "r²SCAN+rVV10 with PAW at 450 eV, in the DFT code. The learned potential PET-MAD searched for the face's reconstruction and the film's placing, and DFT relaxed the lowest that it found, with the ceramic's lower half held and the film's outer layers rigid. There is no dipole correction. Each material's crystal and surface energy, and an insulator's band edges, were calculated once beforehand, and aren't among this design's timed runs.", "check_against_measurements": {"summary": "No measurement of wetting was found for these crystals, so the values are unchecked. On insulating oxides and halides, the same method's changes were 0.73 J/m² off, against 0.84 for predicting none.", "properties": {}}, "warnings": ["This face's ending names its highest atoms, or an ionic crystal's highest cation, which needn't make up its whole outer plane.", "The film is perfectly ordered, and none of its elements is let gather at a face. Its contact angle is only formal."], "work_of_adhesion_J_per_m2": 1.42, "work_to_part_J_per_m2": 1.42, "work_to_part_before_sides_relax_J_per_m2": 1.91, "work_to_part_by_PET_MAD_J_per_m2": 0.66, "given_back_as_sides_relax_J_per_m2": {"film": 0.45, "ceramic": 0.04}, "contact_angle_degrees": 102, "metal_surface_energy_J_per_m2": 1.78, "ceramic_surface_energy_mean_of_both_faces_J_per_m2": 2.82, "first_layer_above_highest_ceramic_atom_angstrom": 2.11, "first_layer_to_nearest_ceramic_atom": {"N–Mo": {"least_angstrom": 3.43, "mean_angstrom": 3.8, "film_atoms": 15, "film_atoms_near_the_least": 6, "near_means_within_angstrom": 0.35}, "N–Si": {"least_angstrom": 1.89, "mean_angstrom": 3.06, "film_atoms": 15, "film_atoms_near_the_least": 1, "near_means_within_angstrom": 0.35}, "Ti–Mo": {"least_angstrom": 3.28, "mean_angstrom": 3.75, "film_atoms": 15, "film_atoms_near_the_least": 6, "near_means_within_angstrom": 0.35}, "Ti–Si": {"least_angstrom": 2.55, "mean_angstrom": 3.01, "film_atoms": 15, "film_atoms_near_the_least": 7, "near_means_within_angstrom": 0.35}}, "in_the_top_angstrom_of_a_cell_of_the_bare_face": "3 Si", "area_angstrom2": 133.0, "film_principal_strains": [0.0338, -0.0394], "angle_as_laid_between_film_shortest_in_plane_bond_and_face_shortest_repeat_degrees": 24.9, "k_mesh": [3, 2, 1], "crystals": ["Mo₅Si₃ is indexed in I4/mcm, with a = 9.626 Å, c = 4.884 Å, as DFT relaxed it. It started from the Crystallography Open Database's entry 1537674, which PET-MAD relaxed first."], "structure_relaxed_by_PET_MAD": {"cell_angstrom": [[3.298, 9.194, 0.0], [-14.463, 0.0, 0.0], [0.0, 0.0, 32.462]], "elements": ["Mo", "Mo", "Mo", "Mo", "Mo", "Mo", "Mo", "Mo", "Si", "Si", "Si", "Si", "Mo", "Mo", "Mo", "Mo", "Mo", "Mo", "Mo", "Mo", "Mo", "Mo", "Mo", "Mo", "Mo", "Mo", "Mo", "Mo", "Si", "Si", "Si", "Si", "Si", "Si", "Si", "Si", "Mo", "Mo", "Mo", "Mo", "Mo", "Mo", "Mo", "Mo", "Si", "Si", "Si", "Si", "Mo", "Mo", "Mo", "Mo", "Mo", "Mo", "Mo", "Mo", "Si", "Si", "Si", "Si", "Si", "Si", "Si", "Si", "Mo", "Mo", "Mo", "Mo", "Mo", "Mo", "Mo", "Mo", "Si", "Si", "Si", "Si", "Mo", "Mo", "Mo", "Mo", "Mo", "Mo", "Mo", "Mo", "Mo", "Mo", "Mo", "Mo", "Mo", "Mo", "Mo", "Mo", "Si", "Si", "Si", "Si", "Si", "Si", "Si", "Si", "Mo", "Mo", "Mo", "Mo", "Mo", "Mo", "Mo", "Mo", "Si", "Si", "Si", "Si", "Mo", "Mo", "Mo", "Mo", "Mo", "Mo", "Mo", "Mo", "Si", "Si", "Si", "Si", "Si", "Si", "Si", "Si", "Ti", "Ti", "Ti", "Ti", "Ti", "Ti", "Ti", "Ti", "Ti", "Ti", "Ti", "Ti", "Ti", "Ti", "Ti", "N", "N", "N", "N", "N", "N", "N", "N", "N", "N", "N", "N", "N", "N", "N", "Ti", "Ti", "Ti", "Ti", "Ti", "Ti", "Ti", "Ti", "Ti", "Ti", "Ti", "Ti", "Ti", "Ti", "Ti", "N", "N", "N", "N", "N", "N", "N", "N", "N", "N", "N", "N", "N", "N", "N", "Ti", "Ti", "Ti", "Ti", "Ti", "Ti", "Ti", "Ti", "Ti", "Ti", "Ti", "Ti", "Ti", "Ti", "Ti", "N", "N", "N", "N", "N", "N", "N", "N", "N", "N", "N", "N", "N", "N", "N", "Ti", "Ti", "Ti", "Ti", "Ti", "Ti", "Ti", "Ti", "Ti", "Ti", "Ti", "Ti", "Ti", "Ti", "Ti", "N", "N", "N", "N", "N", "N", "N", "N", "N", "N", "N", "N", "N", "N", "N"], "positions_angstrom": [[-1.212, 3.029, 5.73], [-8.443, 3.029, 5.73], [0.437, 7.626, 5.73], [-6.794, 7.626, 5.73], [-3.547, 3.866, 5.73], [-10.778, 3.866, 5.73], [-1.898, 8.463, 5.73], [-9.129, 8.463, 5.73], [-3.203, 1.149, 5.5], [-10.435, 1.149, 5.5], [-1.554, 5.746, 5.5], [-8.786, 5.746, 5.5], [-5.452, 1.956, 6.611], [-12.684, 1.956, 6.611], [-3.803, 6.553, 6.611], [-11.035, 6.553, 6.611], [-0.955, 0.342, 6.611], [-8.186, 0.342, 6.611], [0.694, 4.938, 6.611], [-6.537, 4.938, 6.611], [-2.796, 2.285, 7.953], [-10.027, 2.285, 7.953], [-1.147, 6.882, 7.953], [-8.378, 6.882, 7.953], [-3.611, 0.013, 7.953], [-10.842, 0.013, 7.953], [-1.962, 4.61, 7.953], [-9.193, 4.61, 7.953], [-0.226, 2.675, 7.956], [-7.457, 2.675, 7.956], [1.423, 7.272, 7.956], [-5.808, 7.272, 7.956], [-4.532, 4.22, 7.956], [-11.764, 4.22, 7.956], [-2.883, 8.817, 7.956], [-10.115, 8.817, 7.956], [-0.942, 0.338, 9.276], [-8.173, 0.338, 9.276], [0.707, 4.935, 9.276], [-6.524, 4.935, 9.276], [-5.465, 1.96, 9.277], [-12.696, 1.96, 9.277], [-3.816, 6.557, 9.277], [-11.048, 6.557, 9.277], [-3.203, 1.149, 10.231], [-10.435, 1.149, 10.231], [-1.554, 5.746, 10.231], [-8.786, 5.746, 10.231], [-3.667, 3.909, 10.335], [-10.898, 3.909, 10.335], [-2.018, 8.506, 10.335], [-9.249, 8.506, 10.335], [-1.091, 2.986, 10.335], [-8.322, 2.986, 10.335], [0.558, 7.582, 10.335], [-6.673, 7.582, 10.335], [0.412, 1.149, 11.35], [-6.819, 1.149, 11.35], [2.061, 5.746, 11.35], [-5.17, 5.746, 11.35], [1.237, 3.448, 11.35], [-5.995, 3.448, 11.35], [2.886, 8.044, 11.35], [-4.346, 8.044, 11.35], [-1.926, 0.692, 12.363], [-9.16, 0.693, 12.364], [-0.276, 5.285, 12.373], [-7.51, 5.284, 12.368], [-4.478, 1.608, 12.365], [-11.711, 1.607, 12.371], [-2.827, 6.199, 12.362], [-10.062, 6.2, 12.362], [-2.376, 3.447, 12.462], [-9.615, 3.44, 12.462], [-0.731, 8.036, 12.453], [-7.962, 8.044, 12.454], [-4.635, 4.257, 13.408], [-11.872, 4.261, 13.404], [-2.99, 8.853, 13.388], [-10.218, 8.848, 13.41], [-0.113, 2.63, 13.401], [-7.351, 2.634, 13.409], [1.531, 7.237, 13.409], [-5.698, 7.233, 13.386], [-0.324, 9.187, 14.748], [-7.567, 9.186, 14.768], [-1.956, 4.584, 14.778], [-9.194, 4.583, 14.766], [-2.793, 2.306, 14.767], [-10.03, 2.305, 14.778], [-1.121, 6.896, 14.767], [-8.366, 6.896, 14.751], [-1.037, 0.378, 14.77], [-8.272, 0.378, 14.766], [0.622, 4.969, 14.794], [-6.618, 4.96, 14.782], [-5.367, 1.928, 14.784], [-12.606, 1.922, 14.792], [-3.712, 6.512, 14.766], [-10.95, 6.51, 14.772], [-0.165, 2.644, 16.145], [-7.392, 2.634, 16.15], [1.514, 7.291, 16.157], [-5.754, 7.269, 16.096], [-4.594, 4.256, 16.15], [-11.822, 4.248, 16.152], [-2.936, 8.818, 16.104], [-10.202, 8.796, 16.157], [-2.373, 3.427, 17.165], [-9.611, 3.463, 17.165], [-0.733, 8.057, 17.174], [-7.955, 8.027, 17.179], [-4.425, 1.574, 17.119], [-11.657, 1.547, 17.126], [-2.796, 6.202, 17.12], [-10.071, 6.261, 17.145], [-1.92, 0.635, 17.139], [-9.191, 0.689, 17.123], [-0.33, 5.344, 17.129], [-7.565, 5.316, 17.112], [-13.228, 3.447, 18.078], [-5.995, 3.451, 18.141], [-11.584, 8.049, 18.452], [-4.347, 8.042, 18.076], [0.422, 1.12, 18.094], [-6.738, 1.101, 18.108], [2.05, 5.776, 18.096], [-5.252, 5.794, 18.099], [-12.993, 9.655, 20.544], [-13.179, 6.459, 20.607], [-9.951, 12.645, 20.688], [-15.894, 9.574, 20.637], [-16.001, 6.514, 20.627], [-12.848, 12.679, 20.698], [-18.802, 9.557, 20.473], [-18.856, 6.541, 20.474], [-15.756, 12.64, 20.628], [-21.659, 9.579, 20.622], [-21.77, 6.522, 20.64], [-18.609, 12.651, 20.634], [-10.02, 9.64, 20.606], [-24.674, 6.438, 20.536], [-21.516, 12.607, 20.698], [-11.596, 8.052, 20.398], [-11.723, 4.937, 20.654], [-23.012, 11.119, 20.632], [-14.499, 8.044, 20.586], [-14.647, 4.978, 20.628], [-11.475, 11.16, 20.654], [-17.348, 8.063, 20.65], [-17.519, 4.983, 20.607], [-14.36, 11.137, 20.594], [-20.311, 8.033, 20.646], [-20.416, 4.989, 20.745], [-17.248, 11.109, 20.743], [-23.159, 8.056, 20.588], [-23.3, 4.962, 20.595], [-20.139, 11.116, 20.606], [-11.471, 11.097, 22.745], [-11.6, 8.049, 22.695], [-11.73, 5.001, 22.744], [-14.356, 11.102, 22.728], [-14.475, 8.049, 22.711], [-14.618, 5.0, 22.756], [-17.26, 11.101, 22.757], [-17.394, 8.052, 22.733], [-17.533, 5.009, 22.735], [-20.132, 11.087, 22.735], [-20.27, 8.047, 22.732], [-20.403, 4.998, 22.757], [-23.046, 11.096, 22.756], [-23.189, 8.049, 22.712], [-23.311, 4.995, 22.728], [-12.972, 9.575, 22.647], [-13.103, 6.521, 22.692], [-9.949, 12.645, 22.746], [-15.864, 9.576, 22.692], [-16.004, 6.522, 22.689], [-12.847, 12.654, 22.711], [-18.765, 9.57, 22.691], [-18.894, 6.528, 22.692], [-15.733, 12.646, 22.71], [-21.655, 9.575, 22.688], [-21.797, 6.522, 22.691], [-18.629, 12.646, 22.709], [-10.094, 9.576, 22.694], [-24.688, 6.523, 22.648], [-21.515, 12.636, 22.711], [-12.977, 9.581, 24.849], [-13.112, 6.517, 24.849], [-9.95, 12.646, 24.849], [-15.87, 9.581, 24.849], [-16.005, 6.517, 24.849], [-12.842, 12.646, 24.849], [-18.762, 9.581, 24.849], [-18.898, 6.517, 24.849], [-15.735, 12.646, 24.849], [-21.655, 9.581, 24.849], [-21.79, 6.517, 24.849], [-18.627, 12.646, 24.849], [-10.085, 9.581, 24.849], [-24.683, 6.517, 24.849], [-21.52, 12.646, 24.849], [-11.598, 8.049, 24.85], [-11.734, 4.985, 24.85], [-23.034, 11.114, 24.85], [-14.491, 8.049, 24.85], [-14.626, 4.985, 24.85], [-11.463, 11.114, 24.85], [-17.384, 8.049, 24.85], [-17.519, 4.985, 24.85], [-14.356, 11.114, 24.85], [-20.276, 8.049, 24.85], [-20.411, 4.985, 24.85], [-17.248, 11.114, 24.85], [-23.169, 8.049, 24.85], [-23.304, 4.985, 24.85], [-20.141, 11.114, 24.85], [-11.463, 11.114, 26.962], [-11.598, 8.049, 26.962], [-11.734, 4.985, 26.962], [-14.356, 11.114, 26.962], [-14.491, 8.049, 26.962], [-14.626, 4.985, 26.962], [-17.248, 11.114, 26.962], [-17.384, 8.049, 26.962], [-17.519, 4.985, 26.962], [-20.141, 11.114, 26.962], [-20.276, 8.049, 26.962], [-20.411, 4.985, 26.962], [-23.034, 11.114, 26.962], [-23.169, 8.049, 26.962], [-23.304, 4.985, 26.962], [-12.977, 9.581, 26.962], [-13.112, 6.517, 26.962], [-9.95, 12.646, 26.962], [-15.87, 9.581, 26.962], [-16.005, 6.517, 26.962], [-12.842, 12.646, 26.962], [-18.762, 9.581, 26.962], [-18.898, 6.517, 26.962], [-15.735, 12.646, 26.962], [-21.655, 9.581, 26.962], [-21.79, 6.517, 26.962], [-18.627, 12.646, 26.962], [-10.085, 9.581, 26.962], [-24.683, 6.517, 26.962], [-21.52, 12.646, 26.962]]}, "structure_relaxed_by_DFT": {"cell_angstrom": [[3.298, 9.194, 0.0], [-14.463, 0.0, 0.0], [0.0, 0.0, 32.462]], "elements": ["Mo", "Mo", "Mo", "Mo", "Mo", "Mo", "Mo", "Mo", "Si", "Si", "Si", "Si", "Mo", "Mo", "Mo", "Mo", "Mo", "Mo", "Mo", "Mo", "Mo", "Mo", "Mo", "Mo", "Mo", "Mo", "Mo", "Mo", "Si", "Si", "Si", "Si", "Si", "Si", "Si", "Si", "Mo", "Mo", "Mo", "Mo", "Mo", "Mo", "Mo", "Mo", "Si", "Si", "Si", "Si", "Mo", "Mo", "Mo", "Mo", "Mo", "Mo", "Mo", "Mo", "Si", "Si", "Si", "Si", "Si", "Si", "Si", "Si", "Mo", "Mo", "Mo", "Mo", "Mo", "Mo", "Mo", "Mo", "Si", "Si", "Si", "Si", "Mo", "Mo", "Mo", "Mo", "Mo", "Mo", "Mo", "Mo", "Mo", "Mo", "Mo", "Mo", "Mo", "Mo", "Mo", "Mo", "Si", "Si", "Si", "Si", "Si", "Si", "Si", "Si", "Mo", "Mo", "Mo", "Mo", "Mo", "Mo", "Mo", "Mo", "Si", "Si", "Si", "Si", "Mo", "Mo", "Mo", "Mo", "Mo", "Mo", "Mo", "Mo", "Si", "Si", "Si", "Si", "Si", "Si", "Si", "Si", "Ti", "Ti", "Ti", "Ti", "Ti", "Ti", "Ti", "Ti", "Ti", "Ti", "Ti", "Ti", "Ti", "Ti", "Ti", "N", "N", "N", "N", "N", "N", "N", "N", "N", "N", "N", "N", "N", "N", "N", "Ti", "Ti", "Ti", "Ti", "Ti", "Ti", "Ti", "Ti", "Ti", "Ti", "Ti", "Ti", "Ti", "Ti", "Ti", "N", "N", "N", "N", "N", "N", "N", "N", "N", "N", "N", "N", "N", "N", "N", "Ti", "Ti", "Ti", "Ti", "Ti", "Ti", "Ti", "Ti", "Ti", "Ti", "Ti", "Ti", "Ti", "Ti", "Ti", "N", "N", "N", "N", "N", "N", "N", "N", "N", "N", "N", "N", "N", "N", "N", "Ti", "Ti", "Ti", "Ti", "Ti", "Ti", "Ti", "Ti", "Ti", "Ti", "Ti", "Ti", "Ti", "Ti", "Ti", "N", "N", "N", "N", "N", "N", "N", "N", "N", "N", "N", "N", "N", "N", "N"], "positions_angstrom": [[-1.212, 3.029, 5.73], [-8.443, 3.029, 5.73], [0.437, 7.626, 5.73], [-6.794, 7.626, 5.73], [-3.547, 3.866, 5.73], [-10.778, 3.866, 5.73], [-1.898, 8.463, 5.73], [-9.129, 8.463, 5.73], [-3.203, 1.149, 5.5], [-10.435, 1.149, 5.5], [-1.554, 5.746, 5.5], [-8.786, 5.746, 5.5], [-5.452, 1.956, 6.611], [-12.684, 1.956, 6.611], [-3.803, 6.553, 6.611], [-11.035, 6.553, 6.611], [-0.955, 0.342, 6.611], [-8.186, 0.342, 6.611], [0.694, 4.938, 6.611], [-6.537, 4.938, 6.611], [-2.796, 2.285, 7.953], [-10.027, 2.285, 7.953], [-1.147, 6.882, 7.953], [-8.378, 6.882, 7.953], [-3.611, 0.013, 7.953], [-10.842, 0.013, 7.953], [-1.962, 4.61, 7.953], [-9.193, 4.61, 7.953], [-0.226, 2.675, 7.956], [-7.457, 2.675, 7.956], [1.423, 7.272, 7.956], [-5.808, 7.272, 7.956], [-4.532, 4.22, 7.956], [-11.764, 4.22, 7.956], [-2.883, 8.817, 7.956], [-10.115, 8.817, 7.956], [-0.942, 0.338, 9.276], [-8.173, 0.338, 9.276], [0.707, 4.935, 9.276], [-6.524, 4.935, 9.276], [-5.465, 1.96, 9.277], [-12.696, 1.96, 9.277], [-3.816, 6.557, 9.277], [-11.048, 6.557, 9.277], [-3.203, 1.149, 10.231], [-10.435, 1.149, 10.231], [-1.554, 5.746, 10.231], [-8.786, 5.746, 10.231], [-3.667, 3.909, 10.335], [-10.898, 3.909, 10.335], [-2.018, 8.506, 10.335], [-9.249, 8.506, 10.335], [-1.091, 2.986, 10.335], [-8.322, 2.986, 10.335], [0.558, 7.582, 10.335], [-6.673, 7.582, 10.335], [0.412, 1.149, 11.35], [-6.819, 1.149, 11.35], [2.061, 5.746, 11.35], [-5.17, 5.746, 11.35], [1.237, 3.448, 11.35], [-5.995, 3.448, 11.35], [2.886, 8.044, 11.35], [-4.346, 8.044, 11.35], [-1.924, 0.69, 12.342], [-9.158, 0.692, 12.346], [-0.275, 5.286, 12.357], [-7.511, 5.284, 12.355], [-4.479, 1.612, 12.355], [-11.715, 1.61, 12.358], [-2.832, 6.204, 12.348], [-10.066, 6.205, 12.342], [-2.376, 3.451, 12.491], [-9.614, 3.446, 12.492], [-0.73, 8.039, 12.479], [-7.962, 8.051, 12.478], [-4.646, 4.261, 13.4], [-11.882, 4.269, 13.394], [-3.001, 8.858, 13.39], [-10.23, 8.849, 13.409], [-0.109, 2.628, 13.392], [-7.344, 2.634, 13.401], [1.537, 7.239, 13.41], [-5.692, 7.231, 13.389], [-0.325, 9.183, 14.748], [-7.562, 9.184, 14.769], [-1.965, 4.584, 14.787], [-9.202, 4.585, 14.777], [-2.789, 2.312, 14.776], [-10.026, 2.312, 14.786], [-1.131, 6.905, 14.769], [-8.368, 6.907, 14.747], [-1.058, 0.386, 14.757], [-8.295, 0.392, 14.746], [0.6, 4.982, 14.758], [-6.637, 4.972, 14.75], [-5.354, 1.923, 14.751], [-12.593, 1.915, 14.756], [-3.697, 6.505, 14.746], [-10.933, 6.51, 14.759], [-0.168, 2.653, 16.105], [-7.388, 2.646, 16.112], [1.503, 7.268, 16.132], [-5.742, 7.257, 16.072], [-4.603, 4.249, 16.109], [-11.825, 4.244, 16.105], [-2.953, 8.831, 16.073], [-10.196, 8.821, 16.129], [-2.385, 3.428, 17.186], [-9.608, 3.468, 17.184], [-0.728, 8.068, 17.168], [-7.966, 8.023, 17.17], [-4.422, 1.573, 17.096], [-11.645, 1.559, 17.096], [-2.771, 6.214, 17.104], [-10.064, 6.247, 17.128], [-1.931, 0.653, 17.124], [-9.218, 0.681, 17.106], [-0.343, 5.336, 17.104], [-7.572, 5.323, 17.091], [-13.225, 3.444, 18.015], [-5.998, 3.45, 18.118], [-11.583, 8.05, 18.372], [-4.349, 8.042, 18.063], [0.408, 1.142, 18.069], [-6.762, 1.103, 18.072], [2.068, 5.752, 18.074], [-5.23, 5.789, 18.069], [-12.994, 9.646, 20.404], [-13.199, 6.446, 20.484], [-9.948, 12.646, 20.567], [-15.882, 9.57, 20.448], [-16.01, 6.514, 20.439], [-12.83, 12.682, 20.527], [-18.795, 9.56, 20.382], [-18.86, 6.535, 20.387], [-15.746, 12.618, 20.474], [-21.644, 9.583, 20.438], [-21.775, 6.529, 20.45], [-18.609, 12.675, 20.472], [-9.992, 9.65, 20.489], [-24.662, 6.451, 20.401], [-21.527, 12.608, 20.528], [-11.596, 8.049, 20.262], [-11.715, 4.947, 20.523], [-23.01, 11.122, 20.514], [-14.488, 8.046, 20.46], [-14.645, 4.974, 20.511], [-11.478, 11.148, 20.524], [-17.331, 8.063, 20.527], [-17.525, 4.964, 20.505], [-14.352, 11.13, 20.49], [-20.324, 8.033, 20.525], [-20.437, 4.98, 20.62], [-17.219, 11.119, 20.62], [-23.167, 8.051, 20.462], [-23.304, 4.968, 20.49], [-20.13, 11.132, 20.504], [-11.459, 11.092, 22.583], [-11.596, 8.048, 22.497], [-11.733, 5.005, 22.583], [-14.351, 11.102, 22.583], [-14.478, 8.052, 22.574], [-14.623, 4.996, 22.609], [-17.257, 11.101, 22.577], [-17.387, 8.054, 22.566], [-17.523, 5.01, 22.59], [-20.132, 11.088, 22.59], [-20.267, 8.044, 22.566], [-20.398, 4.996, 22.577], [-23.031, 11.102, 22.609], [-23.177, 8.045, 22.575], [-23.304, 4.996, 22.582], [-12.974, 9.578, 22.53], [-13.107, 6.522, 22.564], [-9.947, 12.646, 22.616], [-15.866, 9.576, 22.54], [-16.005, 6.522, 22.542], [-12.846, 12.649, 22.564], [-18.762, 9.576, 22.569], [-18.894, 6.521, 22.57], [-15.731, 12.642, 22.564], [-21.65, 9.575, 22.542], [-21.79, 6.522, 22.541], [-18.626, 12.649, 22.563], [-10.086, 9.575, 22.566], [-24.682, 6.52, 22.53], [-21.512, 12.642, 22.564], [-12.975, 9.581, 24.708], [-13.11, 6.517, 24.708], [-9.947, 12.646, 24.708], [-15.868, 9.581, 24.708], [-16.003, 6.517, 24.708], [-12.84, 12.646, 24.708], [-18.76, 9.581, 24.708], [-18.895, 6.517, 24.708], [-15.732, 12.646, 24.708], [-21.653, 9.581, 24.708], [-21.788, 6.517, 24.708], [-18.625, 12.646, 24.708], [-10.082, 9.581, 24.708], [-24.68, 6.517, 24.708], [-21.518, 12.646, 24.708], [-11.596, 8.049, 24.708], [-11.732, 4.984, 24.708], [-23.032, 11.113, 24.708], [-14.489, 8.049, 24.708], [-14.624, 4.984, 24.708], [-11.461, 11.113, 24.708], [-17.382, 8.049, 24.708], [-17.517, 4.984, 24.708], [-14.354, 11.113, 24.708], [-20.274, 8.049, 24.708], [-20.409, 4.984, 24.708], [-17.246, 11.113, 24.708], [-23.167, 8.049, 24.708], [-23.302, 4.984, 24.708], [-20.139, 11.113, 24.708], [-11.461, 11.113, 26.821], [-11.596, 8.049, 26.821], [-11.732, 4.984, 26.821], [-14.354, 11.113, 26.821], [-14.489, 8.049, 26.821], [-14.624, 4.984, 26.821], [-17.246, 11.113, 26.821], [-17.382, 8.049, 26.821], [-17.517, 4.984, 26.821], [-20.139, 11.113, 26.821], [-20.274, 8.049, 26.821], [-20.409, 4.984, 26.821], [-23.032, 11.113, 26.821], [-23.167, 8.049, 26.821], [-23.302, 4.984, 26.821], [-12.975, 9.581, 26.821], [-13.11, 6.517, 26.821], [-9.947, 12.646, 26.821], [-15.868, 9.581, 26.821], [-16.003, 6.517, 26.821], [-12.84, 12.646, 26.821], [-18.76, 9.581, 26.821], [-18.895, 6.517, 26.821], [-15.732, 12.646, 26.821], [-21.653, 9.581, 26.821], [-21.788, 6.517, 26.821], [-18.625, 12.646, 26.821], [-10.082, 9.581, 26.821], [-24.68, 6.517, 26.821], [-21.518, 12.646, 26.821]]}, "notes_on_the_results": {"warnings": ["The ceramic's top, from which the height is taken, is at its highest Si, and 0.27 Å above the bare face's. Of the atoms in its outer 1 Å, 1 of 12 Si has risen by 0.27 Å. The rest have kept their heights within 0.1 Å."]}, "run_times": ["search of a film's placings with PET-MAD (248 atoms): 217 s on 16 vCPUs (AMD EPYC).", "r²SCAN+rVV10 relaxation of a slab (248 atoms): 794 s on 60 vCPUs (Intel Xeon).", "r²SCAN+rVV10 relaxation of a slab, 4 runs (120 to 128 atoms): 88 to 569 s each on 16 vCPUs (AMD EPYC, Intel Xeon)."]}